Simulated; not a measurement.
{"material": "amorphous BeHfO₃ on 4H-SiC", "family": "amorphous insulators on GaN and silicon carbide", "design": {"channel": "4H-SiC", "host": "Hf", "guest": "Be", "share": 0.5, "nitrogen": 0}, "what": "one periodic stack of amorphous BeHfO₃ and 4H-SiC(0001), with two interfaces", "formula": "Be22Hf22C120H24O78Si120", "method": "Quenched from the melt with the learned potential PET-MAD, and partly relaxed in r²SCAN with the channel's inner planes held. The barriers use this stack's line-up, HSE06 edges for the channel, and dielectric-dependent PBE0 edges for the vibrating glass. The channel is two mirrored halves, whose backs are capped with hydrogen and face each other across a gap.", "check_against_measurements": {"summary": "Barriers for holes were compared with 18 photoemission values from three groups, mostly of simple oxides on GaN. A change of insulator within one group's values was 0.63 eV off, against 1.03 eV for predicting no change, but among the metal oxides alone it was hardly better than predicting no change. Barriers for electrons failed the same check (1.6 eV off, no better than no change), and oxynitrides, the interface's own dipole and the other properties are unchecked.", "properties": {"barrier for holes": {"bar": "missed, with an error in a change of 0.63 eV, where 0.5 was allowed and predicting no change gives 1.03", "least_change_taken_as_resolved": "0.65 eV"}}, "failed": {"barrier for electrons": "an error in a change of 1.63 eV, against a bar of 0.50 and 1.60 for predicting no change"}}, "known_limit": "Against 12 measured cases on GaN and SiC, ten of this method's conduction edges were within about 0.8 eV, as often high as low. MgO's was about 3 eV too low, and that of an oxide of Al and Ti 1.5 eV too high. So a change in the barrier for electrons between insulators was no better than predicting none.", "caveats": ["By our own rule, a cell is partly crystallised if its cations' strongest Bragg peak is over half a perfect crystal's. Glassy ones have 0.15 to 0.4 of it, and some lie between.", "The hybrid's gaps of these glasses can miss those of real films by about 2 eV either way. Silica's is 9.9 eV against a measured 8.9 (Afanas'ev and Stesmans, 2000), and MgO's barriers on GaN are 2.3 eV for holes and 0.1 for electrons, against a measured 1.2 and 2.8 (Supardan and colleagues, 2019)."], "against_photoemission": "This very pair wasn't compared. In the check's Al₂Hf₂O₇ on 4H-SiC, the insulator's conduction edge over the channel's valence edge is 0.24 eV below one group's measured value, and the barrier for holes is 1.01 eV above one group's measured value. In the check's HfO₂ on 4H-SiC, the insulator's conduction edge over the channel's valence edge is 0.23 eV above one group's measured value, and the barrier for holes is 0.57 eV above one group's measured value. This design may miss by another amount.", "quench_ps": 14.1, "partly_crystallised": false, "strongest_bragg_peak_of_the_cations": 0.183, "barriers_ev": {"electrons": 1.755, "holes": 1.653}, "r2scan_gap_at_one_k_point_ev": 3.099, "largest_force_left_ev_angstrom": 0.077, "structure_from_learned_potential": {"lattice_angstrom": [[9.228, 5.328, 0.0], [-9.228, 5.328, 0.0], [0.0, 0.0, 43.813]], "sites_fractional": [["Si", 0.9972, 0.5033, 0.6264], ["Si", 0.1707, 0.8373, 0.6253], ["Si", 0.0022, 0.0085, 0.6268], ["Si", 0.1696, 0.3391, 0.6237], ["Si", 0.3309, 0.6698, 0.623], ["Si", 0.3303, 0.1673, 0.6267], ["Si", 0.4966, 0.5067, 0.6238], ["Si", 0.6699, 0.8393, 0.627], ["Si", 0.5014, 0.0053, 0.6266], ["Si", 0.6666, 0.3424, 0.6252], ["Si", 0.8359, 0.6756, 0.6271], ["Si", 0.8331, 0.1727, 0.6262], ["C", 0.1639, 0.6691, 0.6105], ["C", 0.3359, 0.0051, 0.6115], ["C", 0.1674, 0.1701, 0.6109], ["C", 0.3327, 0.5055, 0.6091], ["C", 0.5019, 0.8383, 0.6119], ["C", 0.4963, 0.3364, 0.6119], ["C", 0.6685, 0.6722, 0.6117], ["C", 0.8348, 0.0055, 0.612], ["C", 0.6664, 0.1727, 0.6117], ["C", 0.8337, 0.5079, 0.6113], ["C", 0.0028, 0.8402, 0.6128], ["C", 0.0001, 0.3372, 0.6116], ["Si", 0.1656, 0.6667, 0.5678], ["Si", 0.3341, 0.0011, 0.5682], ["Si", 0.1666, 0.1666, 0.568], ["Si", 0.3332, 0.5008, 0.5669], ["Si", 0.5009, 0.8346, 0.5683], ["Si", 0.499, 0.3333, 0.5683], ["Si", 0.6674, 0.6679, 0.5683], ["Si", 0.8337, 0.001, 0.5685], ["Si", 0.6665, 0.1675, 0.5684], ["Si", 0.8335, 0.5018, 0.5683], ["Si", 0.0002, 0.8343, 0.5687], ["Si", 0.9996, 0.3337, 0.5683], ["C", 0.1667, 0.5, 0.5538], ["C", 0.3333, 0.8333, 0.5538], ["C", 0.1667, 1.0, 0.5538], ["C", 0.3333, 0.3333, 0.5538], ["C", 0.5, 0.6667, 0.5538], ["C", 0.5, 0.1667, 0.5538], ["C", 0.6667, 0.5, 0.5538], ["C", 0.8333, 0.8333, 0.5538], ["C", 0.6667, 1.0, 0.5538], ["C", 0.8333, 0.3333, 0.5538], ["C", 0.0, 0.6667, 0.5538], ["C", 0.0, 0.1667, 0.5538], ["Si", 0.1667, 0.5, 0.5105], ["Si", 0.3333, 0.8333, 0.5105], ["Si", 0.1667, 1.0, 0.5105], ["Si", 0.3333, 0.3333, 0.5105], ["Si", 0.5, 0.6667, 0.5105], ["Si", 0.5, 0.1667, 0.5105], ["Si", 0.6667, 0.5, 0.5105], ["Si", 0.8333, 0.8333, 0.5105], ["Si", 0.6667, 1.0, 0.5105], ["Si", 0.8333, 0.3333, 0.5105], ["Si", 0.0, 0.6667, 0.5105], ["Si", 0.0, 0.1667, 0.5105], ["C", 0.1667, 0.6667, 0.4962], ["C", 0.3333, 0.0, 0.4962], ["C", 0.1667, 0.1667, 0.4962], ["C", 0.3333, 0.5, 0.4962], ["C", 0.5, 0.8333, 0.4962], ["C", 0.5, 0.3333, 0.4962], ["C", 0.6667, 0.6667, 0.4962], ["C", 0.8333, 0.0, 0.4962], ["C", 0.6667, 0.1667, 0.4962], ["C", 0.8333, 0.5, 0.4962], ["C", 0.0, 0.8333, 0.4962], ["C", 0.0, 0.3333, 0.4962], ["Si", 0.1667, 0.6667, 0.4531], ["Si", 0.3333, 0.0, 0.4531], ["Si", 0.1667, 0.1667, 0.4531], ["Si", 0.3333, 0.5, 0.4531], ["Si", 0.5, 0.8333, 0.4531], ["Si", 0.5, 0.3333, 0.4531], ["Si", 0.6667, 0.6667, 0.4531], ["Si", 0.8333, 0.0, 0.4531], ["Si", 0.6667, 0.1667, 0.4531], ["Si", 0.8333, 0.5, 0.4531], ["Si", 0.0, 0.8333, 0.4531], ["Si", 0.0, 0.3333, 0.4531], ["C", 1.0, 0.5, 0.4388], ["C", 0.1667, 0.8333, 0.4388], ["C", 0.0, 0.0, 0.4388], ["C", 0.1667, 0.3333, 0.4388], ["C", 0.3333, 0.6667, 0.4388], ["C", 0.3333, 0.1667, 0.4388], ["C", 0.5, 0.5, 0.4388], ["C", 0.6667, 0.8333, 0.4388], ["C", 0.5, 1.0, 0.4388], ["C", 0.6667, 0.3333, 0.4388], ["C", 0.8333, 0.6667, 0.4388], ["C", 0.8333, 0.1667, 0.4388], ["Si", 1.0, 0.5, 0.3956], ["Si", 0.1667, 0.8333, 0.3956], ["Si", 0.0, 0.0, 0.3956], ["Si", 0.1667, 0.3333, 0.3956], ["Si", 0.3333, 0.6667, 0.3956], ["Si", 0.3333, 0.1667, 0.3956], ["Si", 0.5, 0.5, 0.3956], ["Si", 0.6667, 0.8333, 0.3956], ["Si", 0.5, 1.0, 0.3956], ["Si", 0.6667, 0.3333, 0.3956], ["Si", 0.8333, 0.6667, 0.3956], ["Si", 0.8333, 0.1667, 0.3956], ["C", 0.1667, 0.6667, 0.3812], ["C", 0.3333, 0.0, 0.3812], ["C", 0.1667, 0.1667, 0.3812], ["C", 0.3333, 0.5, 0.3812], ["C", 0.5, 0.8333, 0.3812], ["C", 0.5, 0.3333, 0.3812], ["C", 0.6667, 0.6667, 0.3812], ["C", 0.8333, 0.0, 0.3812], ["C", 0.6667, 0.1667, 0.3812], ["C", 0.8333, 0.5, 0.3812], ["C", 0.0, 0.8333, 0.3812], ["C", 0.0, 0.3333, 0.3812], ["H", 0.1667, 0.6667, 0.3568], ["H", 0.3333, 0.0, 0.3568], ["H", 0.1667, 0.1667, 0.3568], ["H", 0.3333, 0.5, 0.3568], ["H", 0.5, 0.8333, 0.3568], ["H", 0.5, 0.3333, 0.3568], ["H", 0.6667, 0.6667, 0.3568], ["H", 0.8333, 0.0, 0.3568], ["H", 0.6667, 0.1667, 0.3568], ["H", 0.8333, 0.5, 0.3568], ["H", 0.0, 0.8333, 0.3568], ["H", 0.0, 0.3333, 0.3568], ["Si", 0.0022, 0.4957, 0.9992], ["Si", 0.1651, 0.8336, 0.0005], ["Si", 0.9976, 0.9949, 0.9984], ["Si", 0.1706, 0.3341, 0.0009], ["Si", 0.3338, 0.6687, 0.001], ["Si", 0.3354, 0.1692, 0.0027], ["Si", 0.4996, 0.5019, 0.002], ["Si", 0.6668, 0.8317, 0.9986], ["Si", 0.5001, 0.0049, 0.9993], ["Si", 0.6697, 0.3396, 0.9981], ["Si", 0.8326, 0.6649, 0.0017], ["Si", 0.842, 0.1687, 0.9985], ["C", 0.1655, 0.667, 0.0142], ["C", 0.333, 0.0002, 0.0147], ["C", 0.1644, 0.1636, 0.014], ["C", 0.3335, 0.5015, 0.0154], ["C", 0.5028, 0.8378, 0.0135], ["C", 0.5037, 0.3363, 0.0151], ["C", 0.6664, 0.6676, 0.0148], ["C", 0.8332, 0.9986, 0.0129], ["C", 0.6714, 0.1707, 0.0116], ["C", 0.8356, 0.499, 0.0139], ["C", 0.9999, 0.8334, 0.0146], ["C", 0.0032, 0.3316, 0.0149], ["Si", 0.166, 0.6665, 0.0574], ["Si", 0.3332, 0.9996, 0.0578], ["Si", 0.1653, 0.1656, 0.0575], ["Si", 0.333, 0.5002, 0.058], ["Si", 0.501, 0.8346, 0.0571], ["Si", 0.5014, 0.3342, 0.0579], ["Si", 0.6664, 0.6671, 0.0578], ["Si", 0.8333, 0.9998, 0.0568], ["Si", 0.6679, 0.1677, 0.0565], ["Si", 0.8335, 0.4992, 0.0572], ["Si", 0.0002, 0.8338, 0.0577], ["Si", 0.0004, 0.3328, 0.0576], ["C", 0.1667, 0.5, 0.0717], ["C", 0.3333, 0.8333, 0.0717], ["C", 0.1667, 1.0, 0.0717], ["C", 0.3333, 0.3333, 0.0717], ["C", 0.5, 0.6667, 0.0717], ["C", 0.5, 0.1667, 0.0717], ["C", 0.6667, 0.5, 0.0717], ["C", 0.8333, 0.8333, 0.0717], ["C", 0.6667, 1.0, 0.0717], ["C", 0.8333, 0.3333, 0.0717], ["C", 0.0, 0.6667, 0.0717], ["C", 0.0, 0.1667, 0.0717], ["Si", 0.1667, 0.5, 0.1149], ["Si", 0.3333, 0.8333, 0.1149], ["Si", 0.1667, 1.0, 0.1149], ["Si", 0.3333, 0.3333, 0.1149], ["Si", 0.5, 0.6667, 0.1149], ["Si", 0.5, 0.1667, 0.1149], ["Si", 0.6667, 0.5, 0.1149], ["Si", 0.8333, 0.8333, 0.1149], ["Si", 0.6667, 1.0, 0.1149], ["Si", 0.8333, 0.3333, 0.1149], ["Si", 0.0, 0.6667, 0.1149], ["Si", 0.0, 0.1667, 0.1149], ["C", 0.1667, 0.6667, 0.1293], ["C", 0.3333, 0.0, 0.1293], ["C", 0.1667, 0.1667, 0.1293], ["C", 0.3333, 0.5, 0.1293], ["C", 0.5, 0.8333, 0.1293], ["C", 0.5, 0.3333, 0.1293], ["C", 0.6667, 0.6667, 0.1293], ["C", 0.8333, 0.0, 0.1293], ["C", 0.6667, 0.1667, 0.1293], ["C", 0.8333, 0.5, 0.1293], ["C", 0.0, 0.8333, 0.1293], ["C", 0.0, 0.3333, 0.1293], ["Si", 0.1667, 0.6667, 0.1724], ["Si", 0.3333, 0.0, 0.1724], ["Si", 0.1667, 0.1667, 0.1724], ["Si", 0.3333, 0.5, 0.1724], ["Si", 0.5, 0.8333, 0.1724], ["Si", 0.5, 0.3333, 0.1724], ["Si", 0.6667, 0.6667, 0.1724], ["Si", 0.8333, 0.0, 0.1724], ["Si", 0.6667, 0.1667, 0.1724], ["Si", 0.8333, 0.5, 0.1724], ["Si", 0.0, 0.8333, 0.1724], ["Si", 0.0, 0.3333, 0.1724], ["C", 1.0, 0.5, 0.1867], ["C", 0.1667, 0.8333, 0.1867], ["C", 0.0, 0.0, 0.1867], ["C", 0.1667, 0.3333, 0.1867], ["C", 0.3333, 0.6667, 0.1867], ["C", 0.3333, 0.1667, 0.1867], ["C", 0.5, 0.5, 0.1867], ["C", 0.6667, 0.8333, 0.1867], ["C", 0.5, 1.0, 0.1867], ["C", 0.6667, 0.3333, 0.1867], ["C", 0.8333, 0.6667, 0.1867], ["C", 0.8333, 0.1667, 0.1867], ["Si", 1.0, 0.5, 0.2299], ["Si", 0.1667, 0.8333, 0.2299], ["Si", 0.0, 0.0, 0.2299], ["Si", 0.1667, 0.3333, 0.2299], ["Si", 0.3333, 0.6667, 0.2299], ["Si", 0.3333, 0.1667, 0.2299], ["Si", 0.5, 0.5, 0.2299], ["Si", 0.6667, 0.8333, 0.2299], ["Si", 0.5, 1.0, 0.2299], ["Si", 0.6667, 0.3333, 0.2299], ["Si", 0.8333, 0.6667, 0.2299], ["Si", 0.8333, 0.1667, 0.2299], ["C", 0.1667, 0.6667, 0.2443], ["C", 0.3333, 0.0, 0.2443], ["C", 0.1667, 0.1667, 0.2443], ["C", 0.3333, 0.5, 0.2443], ["C", 0.5, 0.8333, 0.2443], ["C", 0.5, 0.3333, 0.2443], ["C", 0.6667, 0.6667, 0.2443], ["C", 0.8333, 0.0, 0.2443], ["C", 0.6667, 0.1667, 0.2443], ["C", 0.8333, 0.5, 0.2443], ["C", 0.0, 0.8333, 0.2443], ["C", 0.0, 0.3333, 0.2443], ["H", 0.1667, 0.6667, 0.2687], ["H", 0.3333, 0.0, 0.2687], ["H", 0.1667, 0.1667, 0.2687], ["H", 0.3333, 0.5, 0.2687], ["H", 0.5, 0.8333, 0.2687], ["H", 0.5, 0.3333, 0.2687], ["H", 0.6667, 0.6667, 0.2687], ["H", 0.8333, 0.0, 0.2687], ["H", 0.6667, 0.1667, 0.2687], ["H", 0.8333, 0.5, 0.2687], ["H", 0.0, 0.8333, 0.2687], ["H", 0.0, 0.3333, 0.2687], ["Hf", 0.2095, 0.3108, 0.894], ["O", 0.1859, 0.226, 0.7107], ["O", 0.3068, 0.1515, 0.6649], ["Hf", 0.3412, 0.1242, 0.7835], ["Hf", 0.9751, 0.7899, 0.934], ["Be", 0.4869, 0.1123, 0.8338], ["Hf", 0.5245, 0.9449, 0.8748], ["O", 0.6692, 0.3625, 0.6623], ["O", 0.5019, 0.6424, 0.7637], ["O", 0.9893, 0.3716, 0.7213], ["Hf", 0.2819, 0.7815, 0.8099], ["O", 0.0149, 0.4864, 0.8714], ["O", 0.5481, 0.5697, 0.8155], ["O", 0.1914, 0.2477, 0.8518], ["Hf", 0.8329, 0.3491, 0.6945], ["O", 0.1601, 0.8364, 0.9621], ["O", 0.3349, 0.0966, 0.8319], ["Hf", 0.7469, 0.4001, 0.8006], ["O", 0.2386, 0.3811, 0.7564], ["O", 0.8434, 0.8467, 0.9065], ["Be", 0.8584, 0.1898, 0.7988], ["Hf", 0.0764, 0.7008, 0.8701], ["O", 0.0169, 0.0285, 0.6646], ["Be", 0.6428, 0.7274, 0.8346], ["O", 0.0039, 0.4684, 0.9631], ["O", 0.3388, 0.3014, 0.8023], ["Be", 0.581, 0.6528, 0.9456], ["Be", 0.7422, 0.4576, 0.9273], ["O", 0.5843, 0.6271, 0.9117], ["O", 0.6668, 0.8167, 0.9607], ["Be", 0.3409, 0.3407, 0.9521], ["O", 0.6483, 0.3316, 0.9047], ["O", 0.6101, 0.4144, 0.7681], ["Be", 0.6129, 0.323, 0.8681], ["O", 0.5018, 0.002, 0.6645], ["Be", 0.2668, 0.7551, 0.677], ["O", 0.8367, 0.6242, 0.7958], ["O", 0.486, 0.5007, 0.9642], ["O", 0.6836, 0.8544, 0.6643], ["O", 0.8806, 0.3416, 0.7904], ["O", 0.7217, 0.6847, 0.7188], ["Hf", 0.7588, 0.9485, 0.7639], ["Hf", 0.4802, 0.189, 0.9312], ["O", 0.3162, 0.6548, 0.6606], ["O", 0.5276, 0.7501, 0.8597], ["O", 0.8765, 0.1742, 0.9607], ["O", 0.3303, 0.535, 0.7089], ["Be", 0.1294, 0.5162, 0.8994], ["O", 0.6008, 0.161, 0.8618], ["O", 0.1841, 0.337, 0.9629], ["O", 0.4798, 0.9481, 0.8289], ["O", 0.2894, 0.5904, 0.8247], ["O", 0.8288, 0.661, 0.9649], ["Be", 0.4882, 0.6752, 0.8947], ["Be", 0.5522, 0.3302, 0.7359], ["O", 0.4123, 0.1517, 0.7361], ["Be", 0.9927, 0.9522, 0.8808], ["O", 0.7144, 0.6579, 0.8581], ["O", 0.3478, 0.1954, 0.9657], ["O", 0.9831, 0.4948, 0.6631], ["Be", 0.5451, 0.0357, 0.7953], ["Hf", 0.3514, 0.4945, 0.7936], ["Hf", 0.6617, 0.0012, 0.6928], ["O", 0.3826, 0.9475, 0.7797], ["O", 0.6951, 0.0543, 0.7903], ["Be", 0.0271, 0.1368, 0.8422], ["O", 0.197, 0.3462, 0.6607], ["Hf", 0.8477, 0.0201, 0.9269], ["O", 0.8638, 0.0259, 0.7184], ["Be", 0.5871, 0.5146, 0.845], ["Be", 0.7315, 0.6745, 0.8937], ["O", 0.5631, 0.1944, 0.8023], ["Be", 0.3435, 0.2497, 0.8372], ["Hf", 0.0452, 0.2425, 0.7384], ["O", 0.482, 0.5171, 0.6611], ["O", 0.7421, 0.0747, 0.8953], ["Hf", 0.6402, 0.516, 0.6899], ["O", 0.3376, 0.6809, 0.9642], ["O", 0.2618, 0.658, 0.7724], ["O", 0.7242, 0.4269, 0.7178], ["O", 0.9452, 0.1322, 0.7769], ["O", 0.8308, 0.6903, 0.6652], ["O", 0.9142, 0.1952, 0.8377], ["O", 0.1028, 0.92, 0.7134], ["Be", 0.3429, 0.6442, 0.8572], ["O", 0.0892, 0.7619, 0.8249], ["O", 0.2978, 0.5365, 0.8872], ["Hf", 0.6873, 0.632, 0.7676], ["O", 0.4951, 0.3584, 0.8559], ["O", 0.3209, 0.8256, 0.709], ["O", 0.8408, 0.6048, 0.9098], ["O", 0.3587, 0.2941, 0.9178], ["O", 0.98, 0.972, 0.8446], ["O", 0.4802, 0.0157, 0.9618], ["Hf", 0.906, 0.8687, 0.7023], ["Hf", 0.3037, 0.0131, 0.7013], ["O", 0.0286, 0.1036, 0.9009], ["O", 0.4088, 0.0082, 0.9063], ["O", 0.8197, 0.1751, 0.6638], ["O", 0.1492, 0.67, 0.9131], ["O", 0.7641, 0.4026, 0.8469], ["O", 0.0539, 0.3543, 0.9131], ["O", 0.8751, 0.8392, 0.7582], ["O", 0.6619, 0.347, 0.9597], ["O", 0.7421, 0.8213, 0.8038], ["O", 0.6885, 0.1656, 0.7152], ["Be", 0.172, 0.1929, 0.6762], ["O", 0.9813, 0.9702, 0.9603], ["Hf", 0.9612, 0.8499, 0.8054], ["Hf", 0.3799, 0.7037, 0.7356], ["Be", 0.3211, 0.3875, 0.7233], ["O", 0.0781, 0.8689, 0.8918], ["O", 0.1957, 0.8362, 0.6623], ["Hf", 0.8397, 0.2791, 0.8676], ["Hf", 0.3279, 0.8178, 0.9353], ["Be", 0.326, 0.5121, 0.674], ["O", 0.4755, 0.4054, 0.7183], ["Be", 0.0328, 0.3492, 0.949], ["O", 0.5874, 0.8765, 0.7319], ["O", 0.134, 0.9902, 0.7838], ["O", 0.478, 0.8051, 0.9112], ["O", 0.2863, 0.7659, 0.8615]]}, "structure_after_r2scan": {"lattice_angstrom": [[9.228, 5.328, 0.0], [-9.228, 5.328, 0.0], [0.0, 0.0, 43.813]], "sites_fractional": [["Si", 0.9988, 0.5023, 0.6263], ["Si", 0.1704, 0.834, 0.6248], ["Si", 0.002, 0.0078, 0.6249], ["Si", 0.1696, 0.3363, 0.6235], ["Si", 0.3306, 0.6665, 0.6232], ["Si", 0.3288, 0.1628, 0.6267], ["Si", 0.4963, 0.505, 0.623], ["Si", 0.6714, 0.84, 0.627], ["Si", 0.5009, 0.0017, 0.6272], ["Si", 0.6674, 0.3393, 0.6255], ["Si", 0.8348, 0.6724, 0.6251], ["Si", 0.8338, 0.1723, 0.6269], ["C", 0.1646, 0.667, 0.6103], ["C", 0.3358, 0.0021, 0.6116], ["C", 0.1683, 0.1689, 0.6102], ["C", 0.3321, 0.503, 0.6088], ["C", 0.5015, 0.8354, 0.6123], ["C", 0.4968, 0.3339, 0.6124], ["C", 0.6675, 0.6713, 0.6111], ["C", 0.8344, 0.0054, 0.6114], ["C", 0.6662, 0.1702, 0.6122], ["C", 0.8339, 0.5045, 0.6111], ["C", 0.0032, 0.8385, 0.6121], ["C", 0.0006, 0.3359, 0.6118], ["Si", 0.1657, 0.6662, 0.5677], ["Si", 0.3342, 0.0007, 0.5683], ["Si", 0.167, 0.1667, 0.5677], ["Si", 0.3329, 0.5005, 0.5668], ["Si", 0.5007, 0.834, 0.5685], ["Si", 0.499, 0.3326, 0.5684], ["Si", 0.6669, 0.6679, 0.568], ["Si", 0.8334, 0.0012, 0.5683], ["Si", 0.6664, 0.1671, 0.5687], ["Si", 0.8336, 0.5008, 0.5682], ["Si", 0.0007, 0.8341, 0.5683], ["Si", 0.9996, 0.3334, 0.5684], ["C", 0.1667, 0.5, 0.5538], ["C", 0.3333, 0.8333, 0.5538], ["C", 0.1667, 1.0, 0.5538], ["C", 0.3333, 0.3333, 0.5538], ["C", 0.5, 0.6667, 0.5538], ["C", 0.5, 0.1667, 0.5538], ["C", 0.6667, 0.5, 0.5538], ["C", 0.8333, 0.8333, 0.5538], ["C", 0.6667, 1.0, 0.5538], ["C", 0.8333, 0.3333, 0.5538], ["C", 0.0, 0.6667, 0.5538], ["C", 0.0, 0.1667, 0.5538], ["Si", 0.1667, 0.5, 0.5105], ["Si", 0.3333, 0.8333, 0.5105], ["Si", 0.1667, 1.0, 0.5105], ["Si", 0.3333, 0.3333, 0.5105], ["Si", 0.5, 0.6667, 0.5105], ["Si", 0.5, 0.1667, 0.5105], ["Si", 0.6667, 0.5, 0.5105], ["Si", 0.8333, 0.8333, 0.5105], ["Si", 0.6667, 1.0, 0.5105], ["Si", 0.8333, 0.3333, 0.5105], ["Si", 0.0, 0.6667, 0.5105], ["Si", 0.0, 0.1667, 0.5105], ["C", 0.1667, 0.6667, 0.4962], ["C", 0.3333, 0.0, 0.4962], ["C", 0.1667, 0.1667, 0.4962], ["C", 0.3333, 0.5, 0.4962], ["C", 0.5, 0.8333, 0.4962], ["C", 0.5, 0.3333, 0.4962], ["C", 0.6667, 0.6667, 0.4962], ["C", 0.8333, 0.0, 0.4962], ["C", 0.6667, 0.1667, 0.4962], ["C", 0.8333, 0.5, 0.4962], ["C", 0.0, 0.8333, 0.4962], ["C", 0.0, 0.3333, 0.4962], ["Si", 0.1667, 0.6667, 0.4531], ["Si", 0.3333, 0.0, 0.4531], ["Si", 0.1667, 0.1667, 0.4531], ["Si", 0.3333, 0.5, 0.4531], ["Si", 0.5, 0.8333, 0.4531], ["Si", 0.5, 0.3333, 0.4531], ["Si", 0.6667, 0.6667, 0.4531], ["Si", 0.8333, 0.0, 0.4531], ["Si", 0.6667, 0.1667, 0.4531], ["Si", 0.8333, 0.5, 0.4531], ["Si", 0.0, 0.8333, 0.4531], ["Si", 0.0, 0.3333, 0.4531], ["C", 1.0, 0.5, 0.4388], ["C", 0.1667, 0.8333, 0.4388], ["C", 0.0, 0.0, 0.4388], ["C", 0.1667, 0.3333, 0.4388], ["C", 0.3333, 0.6667, 0.4388], ["C", 0.3333, 0.1667, 0.4388], ["C", 0.5, 0.5, 0.4388], ["C", 0.6667, 0.8333, 0.4388], ["C", 0.5, 1.0, 0.4388], ["C", 0.6667, 0.3333, 0.4388], ["C", 0.8333, 0.6667, 0.4388], ["C", 0.8333, 0.1667, 0.4388], ["Si", 1.0, 0.5, 0.3956], ["Si", 0.1667, 0.8333, 0.3956], ["Si", 0.0, 0.0, 0.3956], ["Si", 0.1667, 0.3333, 0.3956], ["Si", 0.3333, 0.6667, 0.3956], ["Si", 0.3333, 0.1667, 0.3956], ["Si", 0.5, 0.5, 0.3956], ["Si", 0.6667, 0.8333, 0.3956], ["Si", 0.5, 1.0, 0.3956], ["Si", 0.6667, 0.3333, 0.3956], ["Si", 0.8333, 0.6667, 0.3956], ["Si", 0.8333, 0.1667, 0.3956], ["C", 0.1667, 0.6667, 0.3812], ["C", 0.3333, 0.0, 0.3812], ["C", 0.1667, 0.1667, 0.3812], ["C", 0.3333, 0.5, 0.3812], ["C", 0.5, 0.8333, 0.3812], ["C", 0.5, 0.3333, 0.3812], ["C", 0.6667, 0.6667, 0.3812], ["C", 0.8333, 0.0, 0.3812], ["C", 0.6667, 0.1667, 0.3812], ["C", 0.8333, 0.5, 0.3812], ["C", 0.0, 0.8333, 0.3812], ["C", 0.0, 0.3333, 0.3812], ["H", 0.1667, 0.6667, 0.3568], ["H", 0.3333, 0.0, 0.3568], ["H", 0.1667, 0.1667, 0.3568], ["H", 0.3333, 0.5, 0.3568], ["H", 0.5, 0.8333, 0.3568], ["H", 0.5, 0.3333, 0.3568], ["H", 0.6667, 0.6667, 0.3568], ["H", 0.8333, 0.0, 0.3568], ["H", 0.6667, 0.1667, 0.3568], ["H", 0.8333, 0.5, 0.3568], ["H", 0.0, 0.8333, 0.3568], ["H", 0.0, 0.3333, 0.3568], ["Si", 0.9995, 0.4904, 0.999], ["Si", 0.1629, 0.8286, 0.0007], ["Si", 0.9963, 0.9907, 0.9985], ["Si", 0.1694, 0.3302, 0.0007], ["Si", 0.3317, 0.6642, 0.0013], ["Si", 0.3335, 0.1649, 0.0027], ["Si", 0.4972, 0.4972, 0.002], ["Si", 0.6648, 0.8274, 0.9987], ["Si", 0.4975, 0.9999, 0.9992], ["Si", 0.6674, 0.3348, 0.9979], ["Si", 0.8295, 0.6604, 0.0017], ["Si", 0.8393, 0.1636, 0.9986], ["C", 0.1634, 0.6623, 0.0143], ["C", 0.331, 0.9963, 0.0147], ["C", 0.1631, 0.1601, 0.0141], ["C", 0.3319, 0.4979, 0.0155], ["C", 0.5011, 0.8339, 0.0135], ["C", 0.502, 0.3323, 0.0152], ["C", 0.6642, 0.6636, 0.015], ["C", 0.8316, 0.9946, 0.0131], ["C", 0.6693, 0.1664, 0.0116], ["C", 0.8338, 0.4953, 0.0138], ["C", 0.9979, 0.829, 0.0147], ["C", 0.0015, 0.3275, 0.0149], ["Si", 0.1654, 0.6655, 0.0573], ["Si", 0.3327, 0.9989, 0.0577], ["Si", 0.165, 0.1649, 0.0574], ["Si", 0.3326, 0.4996, 0.058], ["Si", 0.5008, 0.834, 0.057], ["Si", 0.5012, 0.3337, 0.0578], ["Si", 0.6659, 0.6664, 0.0577], ["Si", 0.8329, 0.999, 0.0568], ["Si", 0.6676, 0.1669, 0.0563], ["Si", 0.8333, 0.4985, 0.0571], ["Si", 0.9999, 0.8329, 0.0576], ["Si", 0.0003, 0.3322, 0.0575], ["C", 0.1667, 0.5, 0.0717], ["C", 0.3333, 0.8333, 0.0717], ["C", 0.1667, 1.0, 0.0717], ["C", 0.3333, 0.3333, 0.0717], ["C", 0.5, 0.6667, 0.0717], ["C", 0.5, 0.1667, 0.0717], ["C", 0.6667, 0.5, 0.0717], ["C", 0.8333, 0.8333, 0.0717], ["C", 0.6667, 1.0, 0.0717], ["C", 0.8333, 0.3333, 0.0717], ["C", 0.0, 0.6667, 0.0717], ["C", 0.0, 0.1667, 0.0717], ["Si", 0.1667, 0.5, 0.1149], ["Si", 0.3333, 0.8333, 0.1149], ["Si", 0.1667, 1.0, 0.1149], ["Si", 0.3333, 0.3333, 0.1149], ["Si", 0.5, 0.6667, 0.1149], ["Si", 0.5, 0.1667, 0.1149], ["Si", 0.6667, 0.5, 0.1149], ["Si", 0.8333, 0.8333, 0.1149], ["Si", 0.6667, 1.0, 0.1149], ["Si", 0.8333, 0.3333, 0.1149], ["Si", 0.0, 0.6667, 0.1149], ["Si", 0.0, 0.1667, 0.1149], ["C", 0.1667, 0.6667, 0.1293], ["C", 0.3333, 0.0, 0.1293], ["C", 0.1667, 0.1667, 0.1293], ["C", 0.3333, 0.5, 0.1293], ["C", 0.5, 0.8333, 0.1293], ["C", 0.5, 0.3333, 0.1293], ["C", 0.6667, 0.6667, 0.1293], ["C", 0.8333, 0.0, 0.1293], ["C", 0.6667, 0.1667, 0.1293], ["C", 0.8333, 0.5, 0.1293], ["C", 0.0, 0.8333, 0.1293], ["C", 0.0, 0.3333, 0.1293], ["Si", 0.1667, 0.6667, 0.1724], ["Si", 0.3333, 0.0, 0.1724], ["Si", 0.1667, 0.1667, 0.1724], ["Si", 0.3333, 0.5, 0.1724], ["Si", 0.5, 0.8333, 0.1724], ["Si", 0.5, 0.3333, 0.1724], ["Si", 0.6667, 0.6667, 0.1724], ["Si", 0.8333, 0.0, 0.1724], ["Si", 0.6667, 0.1667, 0.1724], ["Si", 0.8333, 0.5, 0.1724], ["Si", 0.0, 0.8333, 0.1724], ["Si", 0.0, 0.3333, 0.1724], ["C", 1.0, 0.5, 0.1867], ["C", 0.1667, 0.8333, 0.1867], ["C", 0.0, 0.0, 0.1867], ["C", 0.1667, 0.3333, 0.1867], ["C", 0.3333, 0.6667, 0.1867], ["C", 0.3333, 0.1667, 0.1867], ["C", 0.5, 0.5, 0.1867], ["C", 0.6667, 0.8333, 0.1867], ["C", 0.5, 1.0, 0.1867], ["C", 0.6667, 0.3333, 0.1867], ["C", 0.8333, 0.6667, 0.1867], ["C", 0.8333, 0.1667, 0.1867], ["Si", 1.0, 0.5, 0.2299], ["Si", 0.1667, 0.8333, 0.2299], ["Si", 0.0, 0.0, 0.2299], ["Si", 0.1667, 0.3333, 0.2299], ["Si", 0.3333, 0.6667, 0.2299], ["Si", 0.3333, 0.1667, 0.2299], ["Si", 0.5, 0.5, 0.2299], ["Si", 0.6667, 0.8333, 0.2299], ["Si", 0.5, 1.0, 0.2299], ["Si", 0.6667, 0.3333, 0.2299], ["Si", 0.8333, 0.6667, 0.2299], ["Si", 0.8333, 0.1667, 0.2299], ["C", 0.1667, 0.6667, 0.2443], ["C", 0.3333, 0.0, 0.2443], ["C", 0.1667, 0.1667, 0.2443], ["C", 0.3333, 0.5, 0.2443], ["C", 0.5, 0.8333, 0.2443], ["C", 0.5, 0.3333, 0.2443], ["C", 0.6667, 0.6667, 0.2443], ["C", 0.8333, 0.0, 0.2443], ["C", 0.6667, 0.1667, 0.2443], ["C", 0.8333, 0.5, 0.2443], ["C", 0.0, 0.8333, 0.2443], ["C", 0.0, 0.3333, 0.2443], ["H", 0.1667, 0.6667, 0.2687], ["H", 0.3333, 0.0, 0.2687], ["H", 0.1667, 0.1667, 0.2687], ["H", 0.3333, 0.5, 0.2687], ["H", 0.5, 0.8333, 0.2687], ["H", 0.5, 0.3333, 0.2687], ["H", 0.6667, 0.6667, 0.2687], ["H", 0.8333, 0.0, 0.2687], ["H", 0.6667, 0.1667, 0.2687], ["H", 0.8333, 0.5, 0.2687], ["H", 0.0, 0.8333, 0.2687], ["H", 0.0, 0.3333, 0.2687], ["Hf", 0.2013, 0.2912, 0.8942], ["O", 0.1791, 0.2127, 0.7101], ["O", 0.2983, 0.1381, 0.6646], ["Hf", 0.3118, 0.0872, 0.7868], ["Hf", 0.9711, 0.7765, 0.9347], ["Be", 0.4734, 0.0864, 0.8348], ["Hf", 0.5176, 0.9242, 0.8754], ["O", 0.6744, 0.3612, 0.663], ["O", 0.5238, 0.6239, 0.7621], ["O", 0.9881, 0.3552, 0.7225], ["Hf", 0.2671, 0.7508, 0.8118], ["O", 0.0067, 0.4633, 0.8721], ["O", 0.5284, 0.5516, 0.8209], ["O", 0.1848, 0.2262, 0.8523], ["Hf", 0.8467, 0.3665, 0.6966], ["O", 0.156, 0.8265, 0.9624], ["O", 0.3211, 0.0722, 0.8341], ["Hf", 0.7289, 0.3639, 0.8], ["O", 0.2373, 0.3603, 0.7564], ["O", 0.8388, 0.8303, 0.9075], ["Be", 0.8436, 0.1576, 0.7986], ["Hf", 0.061, 0.675, 0.8712], ["O", 0.014, 0.0296, 0.6624], ["Be", 0.6335, 0.7095, 0.8366], ["O", 0.9966, 0.4581, 0.9629], ["O", 0.3335, 0.2805, 0.8026], ["Be", 0.5826, 0.6443, 0.946], ["Be", 0.7393, 0.4379, 0.9271], ["O", 0.5816, 0.6145, 0.9121], ["O", 0.6659, 0.8108, 0.9607], ["Be", 0.3401, 0.3331, 0.952], ["O", 0.6475, 0.3105, 0.9046], ["O", 0.5979, 0.3649, 0.7645], ["Be", 0.6096, 0.2993, 0.8679], ["O", 0.5027, 0.9958, 0.6649], ["Be", 0.2474, 0.7305, 0.6777], ["O", 0.8087, 0.584, 0.7926], ["O", 0.4832, 0.4936, 0.9643], ["O", 0.6946, 0.8639, 0.6644], ["O", 0.8672, 0.3107, 0.79], ["O", 0.7017, 0.6898, 0.7122], ["Hf", 0.7373, 0.9067, 0.7669], ["Hf", 0.4751, 0.1749, 0.9312], ["O", 0.3106, 0.6436, 0.6608], ["O", 0.5183, 0.7305, 0.8612], ["O", 0.8729, 0.1656, 0.9609], ["O", 0.3332, 0.5209, 0.7088], ["Be", 0.1221, 0.4958, 0.8999], ["O", 0.5921, 0.1366, 0.8617], ["O", 0.1823, 0.3303, 0.9628], ["O", 0.4644, 0.921, 0.8296], ["O", 0.2785, 0.5644, 0.8255], ["O", 0.8197, 0.6536, 0.9649], ["Be", 0.4805, 0.6581, 0.8958], ["Be", 0.4966, 0.278, 0.7381], ["O", 0.3718, 0.1167, 0.7373], ["Be", 0.9897, 0.9337, 0.8816], ["O", 0.7155, 0.6402, 0.8589], ["O", 0.3456, 0.1878, 0.9657], ["O", 0.991, 0.5, 0.6633], ["Be", 0.5267, 0.0066, 0.7958], ["Hf", 0.3581, 0.4832, 0.7939], ["Hf", 0.6662, 0.0145, 0.6944], ["O", 0.3597, 0.9171, 0.7811], ["O", 0.6771, 0.0265, 0.7898], ["Be", 0.0196, 0.1105, 0.8425], ["O", 0.1983, 0.3404, 0.6604], ["Hf", 0.8448, 0.0055, 0.9276], ["O", 0.8552, 0.0177, 0.7176], ["Be", 0.5809, 0.496, 0.8472], ["Be", 0.7291, 0.6595, 0.8945], ["O", 0.5438, 0.163, 0.803], ["Be", 0.3377, 0.2309, 0.838], ["Hf", 0.0385, 0.2207, 0.7401], ["O", 0.4818, 0.5155, 0.6604], ["O", 0.7362, 0.0539, 0.8954], ["Hf", 0.6395, 0.5102, 0.6871], ["O", 0.3333, 0.6726, 0.9646], ["O", 0.2838, 0.6398, 0.7735], ["O", 0.7813, 0.4966, 0.7175], ["O", 0.928, 0.0985, 0.7766], ["O", 0.8261, 0.6842, 0.6625], ["O", 0.9058, 0.1691, 0.8378], ["O", 0.0727, 0.8986, 0.71], ["Be", 0.332, 0.6208, 0.8581], ["O", 0.0669, 0.7227, 0.8257], ["O", 0.2891, 0.5165, 0.8881], ["Hf", 0.6956, 0.5832, 0.7541], ["O", 0.4925, 0.3359, 0.8563], ["O", 0.2971, 0.7966, 0.71], ["O", 0.8385, 0.5872, 0.9104], ["O", 0.3563, 0.2844, 0.9178], ["O", 0.9751, 0.9478, 0.8462], ["O", 0.4764, 0.0069, 0.9617], ["Hf", 0.8835, 0.8656, 0.6952], ["Hf", 0.2734, 0.982, 0.7009], ["O", 0.0252, 0.0843, 0.9014], ["O", 0.4021, 0.9926, 0.9064], ["O", 0.8237, 0.1798, 0.6645], ["O", 0.1426, 0.649, 0.9137], ["O", 0.7586, 0.3764, 0.8464], ["O", 0.0434, 0.3328, 0.9135], ["O", 0.8508, 0.7992, 0.7607], ["O", 0.6582, 0.3383, 0.9596], ["O", 0.7363, 0.8173, 0.8097], ["O", 0.6791, 0.1834, 0.7133], ["Be", 0.169, 0.1857, 0.6756], ["O", 0.9802, 0.9631, 0.9607], ["Hf", 0.9282, 0.807, 0.8073], ["Hf", 0.3867, 0.6917, 0.7352], ["Be", 0.3146, 0.3707, 0.7232], ["O", 0.0734, 0.8494, 0.893], ["O", 0.1934, 0.8266, 0.6619], ["Hf", 0.8342, 0.2555, 0.8678], ["Hf", 0.3191, 0.8037, 0.9352], ["Be", 0.3238, 0.5033, 0.6739], ["O", 0.48, 0.3889, 0.7175], ["Be", 0.0233, 0.3356, 0.9492], ["O", 0.5804, 0.875, 0.7317], ["O", 0.1058, 0.9555, 0.7869], ["O", 0.4685, 0.7869, 0.9121], ["O", 0.2716, 0.7394, 0.8617]]}, "definitions": "The barrier for holes is the channel's valence edge less the insulator's, and that for electrons is the insulator's conduction edge less the channel's. By our own rule, the glass's valence edge passes over one filled level for every 20 anions, which in oxides usually puts it 0.2 to 0.7 eV under the highest, and with nitrogen can put it further. Its conduction edge passes over up to as many empty levels that are spread over fewer than ten atoms.", "run_times": ["r²SCAN and HSE06 on the channel's crystal (8 atoms): 8 s on 16 vCPUs (Intel Xeon).", "melt, quench and vibrations of the glass with PET-MAD, 6 runs (115 atoms): 3,082 to 3,896 s each on 4 vCPUs (AMD EPYC).", "r²SCAN relaxation of the glass in the DFT code, 6 runs (115 atoms): 161 to 520 s each on 16 vCPUs (AMD EPYC, Intel Xeon).", "levels of the glass in the DFT code, once with HSE06 and twice with dielectric-dependent PBE0, 6 runs (115 atoms): 367 to 739 s each on 16 vCPUs (AMD EPYC, Intel Xeon).", "melt and quench of the insulator on the channel with PET-MAD, 10 runs (290 atoms): 1,060 to 2,230 s each on 16 vCPUs (AMD EPYC, Intel Xeon).", "r²SCAN relaxation of the stack in the DFT code, 10 runs (386 atoms): 201 to 643 s each on 16 vCPUs (AMD EPYC, Intel Xeon)."]}